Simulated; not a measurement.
{"formula": "Hf2ZrCu9", "space_group": "R-3m", "property": "relaxed structure and formation energy", "method": {"name": "r²SCAN", "program": "dft", "known_error": "On alloys and other crystals with few anions or none in our tests, it missed measured formation enthalpies by 0.05 eV per atom and volumes by 1.5% on average. Its competing phases and elements may have used any of our builds. Put on one zero, their energies agreed within 0.13 meV per atom in nine of ten, but about one magnetic run in fifty ended in another state."}, "notes": ["A learned potential took the relaxation's first steps, and DFT finished it. No distortion of lower symmetry was looked for, except any that an order of spins or orbitals brings, so the crystal may be unstable against one.", "The values with spin–orbit coupling rest on a further run, with no atom moved and the spins started along c. All the others leave it out.", "The hull is built from a list of measured and predicted phases of these elements, in the same method. Most of those were relaxed by a learned potential and then loosely by DFT, which in a few left the potential's cell as it was.", "In our tests the cohesive energies of 22 transition metals missed by 0.4 eV per atom on average, and a compound carries its elements' errors in proportion.", "The states at the Fermi level are averaged over about 0.1 eV.", "A label such as Cu1 counts that element's sites, in the structure's order.", "The formation energy is relative to hcp Hf, ω-Zr (lower in r²SCAN than its usual form) and fcc Cu.", "Our list of phases has no other structure of this formula, so none was compared.", "r²SCAN can give a metal moments that are too large, or that the real one lacks, and can choose the wrong order."], "caution": "Some of these results are doubtful; see the notes after them.", "values": {"formation_energy_eV_per_atom": -0.1, "energy_above_hull_meV_per_atom": 75, "cohesive_energy_eV_per_atom": 4.56, "band_gap_eV": 0.0, "states_at_fermi_level_per_eV_per_atom": 0.7, "unenhanced_sommerfeld_coefficient_mJ_per_K2_per_mol_of_atoms": 1.65, "density_g_per_cm3": 10.05, "volume_Å3_per_atom": 14.04, "magnetic_order": "ferromagnetic", "kind_of_order_is_decided_in_this_method": false, "net_moment_μB_per_formula_unit": 0.97, "formation_energy_with_spin_orbit_eV_per_atom": -0.101, "band_gap_with_spin_orbit_eV": 0.0, "states_at_fermi_level_with_spin_orbit_per_eV_per_atom": 0.7, "dimensions_of_bonding": 3, "is_polar": false, "nearest_neighbours_Å": {"Cu–Cu": 2.44, "Hf–Cu": 2.79, "Zr–Cu": 2.84}, "neighbours": {"Hf": "12 Cu (6 at 2.79, 3 at 2.92 and 3 at 3.03 Å), 3 Hf at 3.15 Å and 1 Zr at 3.34 Å", "Zr": "18 Cu (6 at 2.84 and 12 at 3.18 Å) and 2 Hf at 3.34 Å", "Cu1": "6 Cu at 2.46 Å and 6 Hf at 2.92 Å [icosahedron]", "Cu2": "9 Cu (3 at 2.46, 3 at 2.48 and 3 at 2.84 Å) and 3 Zr at 2.84 Å", "Cu3": "7 Cu (2 at 2.44, 2 at 2.46 and 3 at 2.48 Å), 3 Hf (2 at 2.79 and 1 at 3.03 Å) and 2 Zr at 3.18 Å [icosahedron]"}, "lowest_mixture_of_other_formulas": [{"formula": "Hf2Cu7", "space_group": "C2/m", "share_of_atoms": 0.453, "formation_energy_eV_per_atom": -0.168, "structure_is_by_analogy": true}, {"formula": "Zr14Cu51", "space_group": "P-6", "share_of_atoms": 0.387, "formation_energy_eV_per_atom": -0.176, "structure_is_from": "the Materials Project"}, {"formula": "Hf7Cu10", "space_group": "Cmce", "share_of_atoms": 0.161, "formation_energy_eV_per_atom": -0.19, "structure_is_from": "the Materials Project"}], "energy_above_that_mixture_meV_per_atom": 75}, "structure": {"cell": {"a": 4.917, "c": 24.149}, "sites": [["Hf", "6c", 0, 0, 0.1382], ["Zr", "3a", 0, 0, 0], ["Cu", "3b", 0, 0, 0.5], ["Cu", "6c", 0, 0, 0.3331], ["Cu", "18h", 0.1653, 0.8347, 0.2495]], "relaxed_in": "r²SCAN", "before_relaxation": {"source": "a calculated one from the Alexandria database", "space_group": "R-3m", "cell": {"a": 4.973, "c": 24.31}, "sites": [["Hf", "6c", 0, 0, 0.1384], ["Zr", "3a", 0, 0, 0], ["Cu", "3b", 0, 0, 0.5], ["Cu", "6c", 0, 0, 0.3332], ["Cu", "18h", 0.1651, 0.8349, 0.2493]]}}, "notes_on_the_results": {"notes": ["The magnetic order is undecided, since the lowest states are too close to rank with confidence."]}, "run_times": {"relaxation_and_ground_state": ["The learned potential PET-MAD, first guess at the structure, which DFT may not use (12 atoms): 14 s on 4 vCPUs (AMD EPYC).", "r²SCAN single point, 4 runs (12 atoms): from 15 s (64 k-points, spin-polarised) to 36 s (256 k-points, spin-polarised, light settings) on 4 vCPUs (Intel Xeon), summing to 1.7 min.", "r²SCAN single point, 7 runs (spin-polarised): from 22 s (24 atoms, 98 k-points, light settings) to 2.7 min (48 atoms, 64 k-points, light settings) on 16 vCPUs (Intel Xeon), summing to 7.4 min.", "r²SCAN relaxation, 4 runs (spin-polarised): from 33 s (12 atoms, 512 k-points, 4 steps) to 2.7 min (24 atoms, 256 k-points, 4 steps) on 16 vCPUs (Intel Xeon), summing to 4.5 min.", "r²SCAN single point with band energies (12 atoms, 512 k-points, bands at 150 k-points, spin-polarised): 38 s on 16 vCPUs (Intel Xeon).", "r²SCAN single point with density of states (12 atoms, 108 k-points, 864-point k-mesh for the density of states, spin-polarised): 19 s on 16 vCPUs (Intel Xeon).", "r²SCAN+SOC single point with density of states (12 atoms, 108 k-points, 864-point k-mesh for the density of states): 64 s on 16 vCPUs (Intel Xeon).", "Together these used 3.8 vCPU-hours."]}}